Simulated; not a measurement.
{"formula": "Mg2NiWO6", "space_group": "P2_1/c", "property": "band gap", "method": {"name": "HSE06, without phonons or spin–orbit coupling, but for the values that name the coupling", "program": "dft", "known_error": "In our tests on 44 magnetic insulators of 3d metals, HSE06 missed the measured gap, mostly an edge of absorption, by 0.7 eV on average, and was usually too wide."}, "notes": ["Whether the gap is direct is judged in the zone of the magnetic cell, which is twice as large as the crystal's primitive cell and folds its bands.", "Excitations within a partly filled d shell can absorb light far below this gap.", "That is with the moments along c, and is only an estimate, since a magnet's band edges may be other states in the two methods.", "The remaining notes are on the crystal's structure and ground state.", "r²SCAN+U can choose the wrong magnetic order, or give one to a crystal that really has none."], "values": {"band_gap_eV": 3.96, "gap_type": "indirect", "least_direct_gap_eV": 4.03, "band_gap_with_spin_orbit_eV": 3.87, "sizes_of_the_largest_moments_within_atomic_spheres_μB": {"Ni": 1.7}}, "structure": {"cell": {"a": 5.094, "b": 5.28, "c": 9.07, "beta": 123.79}, "sites": [["Mg", "4e", 0.2284, 0.0543, 0.7364], ["Ni", "2a", 0, 0, 0], ["W", "2d", 0.5, 0, 0.5], ["O", "4e", 0.131, 0.1765, 0.4452], ["O", "4e", 0.2504, 0.697, 0.4171], ["O", "4e", 0.3936, 0.0742, 0.2633]], "relaxed_in": "r²SCAN+U (U = 2.4 eV on Ni and 3 eV on W)", "starting_structure": "a calculated one from the Materials Project"}, "ground_state": {"method": "r²SCAN+U", "program": "dft", "energy_above_hull_meV_per_atom": 85, "band_gap_eV": 3.13, "band_gap_with_spin_orbit_eV": 3.03, "magnetic_order": "antiferromagnetic"}, "notes_on_the_results": {"notes": ["The gap with spin–orbit coupling is HSE06's, less the 0.09 eV that the coupling takes from the gap in r²SCAN+U on this structure."]}, "run_times": {"this_property": ["HSE06 single point with band energies (40 atoms, 12 k-points, bands at 6 k-points, spin-polarised): 92 s on 16 vCPUs (AMD EPYC)."]}}